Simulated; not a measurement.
{"formula": "Hf2Ta4C3P3", "space_group": "C2/c", "property": "plasma frequency and Fermi velocity", "method": {"name": "r²SCAN", "program": "The DFT code and BoltzTraP2 26.3.1", "known_error": "In our tests on 28 metals, its plasma frequencies missed the measured ones by 13% in the median and were mostly too high, most of all in the magnets Fe and FeSn, at 1.7 and 2.6 times the measured."}, "notes": ["BoltzTraP2 interpolated the bands from 3944 irreducible k-points. The sums over the Fermi surface are at 300 K, without spin–orbit coupling. The plasma frequency is Drude's, unscreened. All electrons are taken to have one mean free path λ, which isn't calculated. Correlations that make electrons heavier are left out."], "structure": {"cell": {"a": 9.961, "b": 5.756, "c": 12.118, "beta": 105.89}, "sites": [["Hf", "8f", 0.0475, 0.0824, 0.8947], ["Ta", "8f", 0.1163, 0.4153, 0.0987], ["Ta", "8f", 0.2178, 0.4174, 0.4013], ["C", "4c", 0.25, 0.25, 0], ["C", "8f", 0.0838, 0.2515, 0.5], ["P", "4e", 0, 0.5738, 0.25], ["P", "8f", 0.1717, 0.0885, 0.2503]], "relaxed_in": "r²SCAN", "starting_structure": "a calculated one from the Open Quantum Materials Database"}, "values": {"plasma_frequency_eV": 3.73, "rms_fermi_velocity_1e5_m_per_s": 5.68, "resistivity_times_mean_free_path_1e-16_ohm_m2": 20.9, "lowest_plasma_frequency_eV": 3.32, "highest_plasma_frequency_eV": 3.91, "resistivity_times_mean_free_path_along_best_axis_1e-16_ohm_m2": 18.8, "resistivity_times_mean_free_path_along_worst_axis_1e-16_ohm_m2": 26.4}, "ground_state": {"method": "r²SCAN", "program": "dft", "energy_above_hull_meV_per_atom": 14, "magnetic_order": "none"}, "notes_on_the_results": {"notes": ["The plasma frequency is 3.91 eV along b, 3.91 along a and 3.32 normal to the ab plane, with a root mean square of 3.73. On their own k-mesh, these sums have 0.23 states per eV and atom at the Fermi level.", "The resistivity times λ is 18.8 × 10⁻¹⁶ Ω m² along a, 19.1 along b and 26.4 normal to the ab plane, with a harmonic mean of 20.9."]}, "run_times": {"this_property": ["r²SCAN single point with band energies, 14 runs (24 atoms, 144 k-points): from 28 s (bands at 72 k-points) to 2.5 min (bands at 320 k-points) on 16 vCPUs, summing to 18 min.", "BoltzTraP2, band interpolation and Boltzmann transport, 4 runs (24 atoms, 10 bands): from 7 s (199 irreducible k-points) to 18 s (1,392 irreducible k-points) on 4 vCPUs (Intel Xeon), summing to 40 s.", "BoltzTraP2, band interpolation and Boltzmann transport (24 atoms, 10 bands, 3,944 irreducible k-points): 37 s on 32 vCPUs (AMD EPYC).", "Together these used 5.2 vCPU-hours."]}}